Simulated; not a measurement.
{"formula": "Ge4SeS3", "space_group": "P-1", "property": "a dopant's or impurity's charge states, levels and formation energy", "of": {"defect": "interstitial W"}, "series": ["Guests between the atoms in Ge4SeS3 (P-1)", "W between the atoms in different crystals"], "results": {"r²SCAN+rVV10": {"method": {"name": "r²SCAN+rVV10 supercell at one k-point, searched from several starting structures in PBEsol, with more supplied afterwards, corrected for its size, and set against HSE06's band edges, with the energies of the states that are stable or nearly so from a larger supercell of 144 atoms at four k-points", "program": "VASP 6.6.1 for the supercells and the alignment of the band edges, and our DFT code for the host's permittivities, gap in HSE06 and competing phases, with our own scripts for the search, the relaxations and the size correction", "known_error": "As it's run here, against 10 measured levels of interstitials (all in Si or Ge), this method was 0.08 eV off on average, or 7% of the gap (18% at worst), where guessing mid-gap is 27% off. Any that it didn't find in the gap (2) count as at its edge. That passed our mark. As it's run here, against 33 measured levels of 4d and 5d metals on a site (21 in Si or Ge), this method was 0.18 eV off on average, or 14% of the gap (35% at worst), and mostly too high, where guessing mid-gap is 26% off. Any that it didn't find in the gap (5) count as at its edge. That passed our mark. The tests of the method as it's run here weren't blind: the calculation, and our rules for which values count, were refined after results on those cases had been seen, though nothing was fitted to them. Formation energies were checked only for 8 interstitial 3d metals in Si, and were 0.43 eV (16%) from measured ones on average, and mostly too low.", "formation_energies": "They are VASP's, all raised by 0.02 eV, which is our DFT code's difference from it on single points at a charge of 0, each with its own elements. That is because VASP's PAW files here are lighter."}, "values": {"host_band_gap_in_HSE06_eV": 1.62, "stable_charges": null, "transition_levels": [{"charges": "+4/+3", "below_conduction_band_eV": 1.34}, {"charges": "+3/+2", "above_valence_band_eV": 0.28, "below_conduction_band_eV": 1.34}, {"charges": "+2/0", "above_valence_band_eV": 0.74, "below_conduction_band_eV": 0.87}, {"charges": "0/-2", "above_valence_band_eV": null, "below_conduction_band_eV": null}, {"charges": "-2/-3", "above_valence_band_eV": null, "below_conduction_band_eV": null}, {"charges": "-3/-4", "above_valence_band_eV": 1.54, "below_conduction_band_eV": 0.08}], "formation_energy_with_fermi_level_at_valence_band_top_eV": {"+5": 3.05, "+4": 2.64, "+3": 2.92, "+2": 3.19, "+1": 4.24, "0": 4.68, "-1": 5.99, "-2": null, "-3": 8.06, "-4": 9.6}, "formation_energy_with_fermi_level_in_mid_gap_eV": null, "growth_for_these_energies": {"favours_the_defect": "most", "chemical_potentials_from_elements_at_0_K_eV": {"W": -1.54}, "in_equilibrium_with": ["the phases into which the crystal would decompose, in its place", "elemental Ge", "solid GeS₂ from the Materials Project", "solid WS₂ from the Materials Project"]}, "unpaired_electrons": {"+4": 2, "+3": 1, "+2": 0, "0": 0, "-2": 0, "-3": 1, "-4": 0}}, "bader_charges": {"method": "Bader's partition of r²SCAN+rVV10's density in our DFT code, on VASP's structures and spins, in units of e. They are usually much smaller than formal charges.", "by_the_cell's_charge": {"+4": {"guest": 1.26, "nearest_neighbours": [{"element": "Ge", "count": 3, "mean_charge": 0.79, "in_the_perfect_crystal": 0.84}, {"element": "Se", "count": 1, "mean_charge": -0.63, "in_the_perfect_crystal": -0.68}, {"element": "S", "count": 3, "mean_charge": -0.84, "in_the_perfect_crystal": -0.86}]}, "+3": {"guest": 1.12, "nearest_neighbours": [{"element": "Ge", "count": 3, "mean_charge": 0.74, "in_the_perfect_crystal": 0.82}, {"element": "Se", "count": 1, "mean_charge": -0.64, "in_the_perfect_crystal": -0.68}, {"element": "S", "count": 3, "mean_charge": -0.86, "in_the_perfect_crystal": -0.86}]}, "+2": {"guest": 0.96, "nearest_neighbours": [{"element": "Ge", "count": 3, "mean_charge": 0.73, "in_the_perfect_crystal": 0.84}, {"element": "Se", "count": 1, "mean_charge": -0.66, "in_the_perfect_crystal": -0.68}, {"element": "S", "count": 3, "mean_charge": -0.87, "in_the_perfect_crystal": -0.86}]}, "0": {"nearest_neighbours": [{"element": "Ge", "count": 3, "mean_charge": 0.64, "in_the_perfect_crystal": 0.84}, {"element": "S", "count": 3, "mean_charge": -0.89, "in_the_perfect_crystal": -0.86}]}, "−3": {"guest": 0.84, "nearest_neighbours": [{"element": "Ge", "count": 3, "mean_charge": 0.42, "in_the_perfect_crystal": 0.84}, {"element": "S", "count": 3, "mean_charge": -0.91, "in_the_perfect_crystal": -0.86}]}, "−4": {"guest": 0.74, "nearest_neighbours": [{"element": "Ge", "count": 3, "mean_charge": 0.39, "in_the_perfect_crystal": 0.84}, {"element": "S", "count": 3, "mean_charge": -0.91, "in_the_perfect_crystal": -0.86}]}}}, "second_code": {"method": "Our DFT code repeated the stable states in r²SCAN+rVV10 as single points on VASP's structures and spins, with its own PAW files and its own energies of the elements. It then searched each for a lower electronic state, with the spin free and the atoms held. The structures, the band edges, any change in a larger supercell and any hydrogen-like estimate are taken from the first calculation, so those aren't checked.", "levels_above_valence_band": {"(+4/+3)": {"dft_eV": 0.29, "difference_as_percent_of_the_gap": 1.1}, "(+3/+2)": {"VASP_eV": 0.28, "dft_eV": 0.29, "difference_as_percent_of_the_gap": 0.8}, "(+2/0)": {"VASP_eV": 0.74, "dft_eV": 0.75, "difference_as_percent_of_the_gap": 0.3}, "(−3/−4)": {"VASP_eV": 1.54, "dft_eV": 1.57, "difference_as_percent_of_the_gap": 1.5}}, "search_by_charge": {"+4": "It found no state more than 0.05 eV lower.", "+3": "It found no state more than 0.05 eV lower.", "+2": "It found no state more than 0.05 eV lower.", "0": "It found no state more than 0.05 eV lower.", "−3": "It found no state more than 0.05 eV lower.", "−4": "It found no state more than 0.05 eV lower."}}, "g0w0": {"method": "Our DFT code ran G₀W₀ from r²SCAN, without spin–orbit coupling, on the host's own cell, with a k-mesh of 3×3×2, and on the defect's closed shells, with the supercell's 64 sites and one k-point. A closed shell's quasiparticle gives the level with the atoms held, and our own code corrects that for the cell's size, taking its charge as a point. VASP's energy of the relaxation that follows is added where an electron leaves, and subtracted where one arrives. A level that takes several electrons at once is the mean of its steps. These levels weren't converged in the cell's size or checked against measurements, and a d or f level can depend strongly on the functional from which G₀W₀ starts.", "host's_gap_eV": 1.77, "levels": {"(+3/+2)": {"r²SCAN+rVV10's_level_as_percent_of_HSE06's_gap": 17, "G₀W₀'s_level_above_its_valence_band_eV": 0.33, "as_percent_of_its_gap": 19, "steps": [{"from_charge": 2, "to_charge": 3, "G₀W₀'s_level_with_the_atoms_held_eV": 0.2, "r²SCAN+rVV10's_relaxation_energy_eV": 0.25, "change_in_a_larger_supercell_eV": -0.12}]}, "(+2/0)": {"r²SCAN+rVV10's_level_as_percent_of_HSE06's_gap": 46, "G₀W₀'s_level_above_its_valence_band_eV": 0.86, "as_percent_of_its_gap": 48, "steps": [{"from_charge": 2, "to_charge": 1, "G₀W₀'s_level_with_the_atoms_held_eV": 1.28, "r²SCAN+rVV10's_relaxation_energy_eV": 0.2, "change_in_a_larger_supercell_eV": 0.1}, {"from_charge": 0, "to_charge": 1, "G₀W₀'s_level_with_the_atoms_held_eV": 0.41, "r²SCAN+rVV10's_relaxation_energy_eV": 0.5, "change_in_a_larger_supercell_eV": -0.36}]}, "(−3/−4)": {"r²SCAN+rVV10's_level_as_percent_of_HSE06's_gap": 95, "G₀W₀'s_level_above_its_valence_band_eV": 1.73, "as_percent_of_its_gap": 98, "steps": [{"from_charge": -4, "to_charge": -3, "G₀W₀'s_level_with_the_atoms_held_eV": 1.65, "r²SCAN+rVV10's_relaxation_energy_eV": 0.11, "change_in_a_larger_supercell_eV": -0.03}]}}}}, "HSE06": {"method": {"name": "HSE06 supercell at one k-point, with the atoms relaxed from where r²SCAN+rVV10 left them after a search in PBEsol, and from the structures that were supplied afterwards, and corrected for its size, with r²SCAN+rVV10's changes of energy in a larger supercell of 144 atoms at four k-points", "program": "Our DFT code, after the semilocal runs in VASP 6.6.1, with our own scripts for the search, the relaxations and the size correction", "known_error": "As it's run here, against 9 measured levels of interstitials (all in Si or Ge), this method was 0.13 eV off on average, or 12% of the gap (28% at worst), where guessing mid-gap is 26% off. Any that it didn't find in the gap (2) count as at its edge. That missed our pass mark, since it lacked over a fifth of the levels. It gave no value for 1 more. As it's run here, against 33 measured levels of 4d and 5d metals on a site (21 in Si or Ge), this method was 0.12 eV off on average, or 10% of the gap (32% at worst), and mostly too high, where guessing mid-gap is 26% off. Any that it didn't find in the gap (6) count as at its edge. That passed our mark. The tests of the method as it's run here weren't blind: the calculation, and our rules for which values count, were refined after results on those cases had been seen, though nothing was fitted to them."}, "values": {"host_band_gap_eV": 1.64, "stable_charges": null, "transition_levels": [{"charges": "+4/+2", "above_valence_band_eV": 0.35, "below_conduction_band_eV": 1.29}, {"charges": "+2/0", "above_valence_band_eV": 0.81, "below_conduction_band_eV": 0.82}, {"charges": "0/-3", "above_valence_band_eV": null, "below_conduction_band_eV": null}]}}, "DD-RSH-CAM": {"method": {"name": "DD-RSH-CAM supercell at one k-point, with the atoms relaxed from where r²SCAN+rVV10 left them after a search in PBEsol, and from the structures that were supplied afterwards, and corrected for its size, with r²SCAN+rVV10's changes of energy in a larger supercell of 144 atoms at four k-points", "program": "Our DFT code, after the semilocal runs in VASP 6.6.1, with our own scripts for the search, the relaxations and the size correction", "known_error": "As it's run here, against 9 measured levels of interstitials (all in Si or Ge), this method was 0.23 eV off on average, or 20% of the gap (54% at worst), and mostly too high, where guessing mid-gap is 26% off. Any that it didn't find in the gap (2) count as at its edge. That missed our pass mark, since it lacked over a fifth of the levels. It gave no value for 1 more. As it's run here, against 31 measured levels of 4d and 5d metals on a site (21 in Si or Ge), this method was 0.17 eV off on average, or 13% of the gap (32% at worst), and mostly too high, where guessing mid-gap is 25% off. Any that it didn't find in the gap (6) count as at its edge. That passed our mark. It gave no value for 2 more. The tests of the method as it's run here weren't blind: the calculation, and our rules for which values count, were refined after results on those cases had been seen, though nothing was fitted to them."}, "values": {"host_band_gap_eV": 1.57, "stable_charges": null, "transition_levels": [{"charges": "+4/+2", "above_valence_band_eV": 0.34, "below_conduction_band_eV": 1.23}, {"charges": "+2/0", "above_valence_band_eV": 0.82, "below_conduction_band_eV": 0.75}, {"charges": "0/-3", "above_valence_band_eV": null, "below_conduction_band_eV": null}]}}}, "explaining_quantities": {"about": "These are for the first supercell, and the charges that came out stable, except those whose energy is only an estimate. Each functional relaxes from the last one's structure, and stops once it's predicted to gain under 8 meV more (16 in r²SCAN, after its first step), so distances may be a few hundredths of an Å off its own minimum, or still the last one's. One k-point can split bonds that should be equal, by as much as 6% for a soft centre in a narrow gap, and so a splitting of that size doesn't show a real distortion. A guest's move off its site may be false too. Orbitals are Kohn–Sham ones at the supercell's one k-point, which misses the band edges, and count from that functional's own valence-band top with no correction for the cell's charge, so they aren't transition levels. The nearest atoms needn't all be bonded.", "host_band_edges_on_r²SCAN+rVV10's_structure_with_the_mean_potentials_aligned": {"r²SCAN+rVV10": {"valence_band_top_eV": 0.0, "conduction_band_bottom_eV": 1.24}, "HSE06": {"valence_band_top_eV": -0.19, "conduction_band_bottom_eV": 1.43}}, "host_static_permittivity_in_r²SCAN_principal_values": [16.8, 17.2, 20.9], "r²SCAN+rVV10": {"moments_and_shares": "within VASP's atomic spheres", "by_charge": {"+4": {"is_settled": false, "nearest_atoms_Å": {"S": [2.41, 2.45, 2.56], "Ge": [2.61, 2.63, 2.64], "Se": [2.69]}, "largest_move_of_a_host_atom_Å": 1.12, "the_cell's_moment_μB": 2, "moment_on_the_guest_μB": 1.35, "highest_filled_orbital": {"eV": -0.06, "percent_on_the_guest": 27}, "lowest_empty_orbital": {"eV": 0.72, "percent_on_the_guest": 50}}, "+3": {"is_settled": false, "nearest_atoms_Å": {"S": [2.38, 2.54, 2.56], "Ge": [2.54, 2.54, 2.59], "Se": [2.7]}, "largest_move_of_a_host_atom_Å": 1.04, "the_cell's_moment_μB": 1, "moment_on_the_guest_μB": 0.67, "highest_filled_orbital": {"eV": 0.32, "percent_on_the_guest": 55}, "lowest_empty_orbital": {"eV": 0.79, "percent_on_the_guest": 51}}, "+2": {"is_settled": false, "nearest_atoms_Å": {"S": [2.45, 2.51, 2.62], "Ge": [2.48, 2.48, 2.49], "Se": [2.7]}, "largest_move_of_a_host_atom_Å": 1.04, "the_cell's_moment_μB": 0, "highest_filled_orbital": {"eV": 0.35, "percent_on_the_guest": 51}, "lowest_empty_orbital": {"eV": 1.13, "percent_on_the_guest": 19}}, "0": {"is_settled": false, "nearest_atoms_Å": {"Ge": [2.32, 2.51, 2.52], "S": [2.43, 2.51, 2.51]}, "largest_move_of_a_host_atom_Å": 1.38, "the_cell's_moment_μB": 0, "highest_filled_orbital": {"eV": 0.21, "percent_on_the_guest": 54}, "lowest_empty_orbital": {"eV": 1.18, "percent_on_the_guest": 12}}, "-3": {"is_settled": false, "nearest_atoms_Å": {"S": [2.43, 2.44, 2.46], "Ge": [2.5, 2.51, 2.53]}, "largest_move_of_a_host_atom_Å": 1.54, "the_cell's_moment_μB": 1, "moment_on_the_guest_μB": 0.7, "highest_filled_orbital": {"percent_on_the_guest": 25}, "lowest_empty_orbital": {"eV": 1.05, "percent_on_the_guest": 46}}, "-4": {"is_settled": false, "nearest_atoms_Å": {"S": [2.43, 2.44, 2.45], "Ge": [2.45, 2.5, 2.51]}, "largest_move_of_a_host_atom_Å": 1.58, "the_cell's_moment_μB": 0, "highest_filled_orbital": {"eV": 0.73, "percent_on_the_guest": 46}, "lowest_empty_orbital": {"eV": 1.37, "percent_on_the_guest": 19}}}}, "HSE06": {"moments_and_shares": "Hirshfeld's and Voronoi's, in our DFT code", "by_charge": {"+4": {"is_settled": false, "nearest_atoms_Å": {"S": [2.42, 2.44, 2.54], "Ge": [2.63, 2.64, 2.65], "Se": [2.66]}, "largest_move_of_a_host_atom_Å": 1.12, "the_cell's_moment_μB": 2, "moment_on_the_guest_μB": 1.36, "highest_filled_orbital": {"eV": -0.08, "percent_on_the_guest": 15}, "lowest_empty_orbital": {"eV": 1.22, "percent_on_the_guest": 30}}, "+2": {"is_settled": false, "nearest_atoms_Å": {"S": [2.46, 2.52, 2.59], "Ge": [2.48, 2.48, 2.5], "Se": [2.69]}, "largest_move_of_a_host_atom_Å": 1.05, "the_cell's_moment_μB": 0, "highest_filled_orbital": {"eV": 0.37, "percent_on_the_guest": 34}, "lowest_empty_orbital": {"eV": 1.62, "percent_on_the_guest": 8}}, "0": {"is_settled": false, "nearest_atoms_Å": {"Ge": [2.31, 2.5, 2.52], "S": [2.41, 2.51, 2.52]}, "largest_move_of_a_host_atom_Å": 1.36, "the_cell's_moment_μB": 0, "highest_filled_orbital": {"eV": 0.2, "percent_on_the_guest": 35}, "lowest_empty_orbital": {"eV": 1.64, "percent_on_the_guest": 5}}, "-3": {"is_settled": false, "nearest_atoms_Å": {"S": [2.44, 2.44, 2.46], "Ge": [2.5, 2.52, 2.53]}, "largest_move_of_a_host_atom_Å": 1.55, "the_cell's_moment_μB": 1, "moment_on_the_guest_μB": 0.75, "highest_filled_orbital": {"eV": 0.5, "percent_on_the_guest": 11}, "lowest_empty_orbital": {"eV": 1.51, "percent_on_the_guest": 24}}}}, "DD-RSH-CAM": {"moments_and_shares": "Hirshfeld's and Voronoi's, in our DFT code", "by_charge": {"+4": {"is_settled": false, "nearest_atoms_Å": {"S": [2.42, 2.44, 2.54], "Ge": [2.63, 2.65, 2.66], "Se": [2.66]}, "largest_move_of_a_host_atom_Å": 1.12, "the_cell's_moment_μB": 2, "moment_on_the_guest_μB": 1.39, "highest_filled_orbital": {"eV": -0.1, "percent_on_the_guest": 12}, "lowest_empty_orbital": {"eV": 1.24, "percent_on_the_guest": 29}}, "+2": {"is_settled": false, "nearest_atoms_Å": {"S": [2.45, 2.51, 2.59], "Ge": [2.49, 2.49, 2.5], "Se": [2.69]}, "largest_move_of_a_host_atom_Å": 1.05, "the_cell's_moment_μB": 0, "highest_filled_orbital": {"eV": 0.34, "percent_on_the_guest": 32}, "lowest_empty_orbital": {"eV": 1.61, "percent_on_the_guest": 7}}, "0": {"is_settled": false, "nearest_atoms_Å": {"Ge": [2.33, 2.51, 2.53], "S": [2.4, 2.51, 2.51]}, "largest_move_of_a_host_atom_Å": 1.37, "the_cell's_moment_μB": 0, "highest_filled_orbital": {"eV": 0.19, "percent_on_the_guest": 34}, "lowest_empty_orbital": {"eV": 1.62, "percent_on_the_guest": 4}}, "-3": {"is_settled": false, "nearest_atoms_Å": {"S": [2.43, 2.43, 2.46], "Ge": [2.52, 2.53, 2.55]}, "largest_move_of_a_host_atom_Å": 1.55, "the_cell's_moment_μB": 1, "moment_on_the_guest_μB": 0.79, "highest_filled_orbital": {"percent_on_the_guest": 8}, "lowest_empty_orbital": {"eV": 1.5, "percent_on_the_guest": 22}}}}}, "structure": {"host": {"relaxed_in": "r²SCAN+rVV10", "relaxed_by": "our DFT code", "cell": {"a": 5.773, "b": 5.773, "c": 11.269, "alpha": 101.96, "beta": 101.63, "gamma": 101.46}, "sites": [["Ge", "2i", 0.1141, 0.2519, 0.1172], ["Ge", "2i", 0.2436, 0.6238, 0.6297], ["Ge", "2i", 0.2426, 0.8629, 0.371], ["Ge", "2i", 0.3783, 0.2491, 0.8775], ["Se", "2i", 0.299, 0.2985, 0.3499], ["S", "2i", 0.1939, 0.2135, 0.657], ["S", "2i", 0.2077, 0.6946, 0.1495], ["S", "2i", 0.2966, 0.8087, 0.8512]], "starting_structure": "an ordered model of a disordered alloy, made by putting other elements into a structure from the Materials Project or the Crystallography Open Database and relaxing it with the learned potential PET-OMat"}, "defect_in_r²SCAN+rVV10": {"supercell_vectors_Å": [[2.353, -11.303, 0.0], [-11.546, -0.059, -0.001], [-3.515, 2.827, -10.665]], "the_16_nearest_atoms_from_the_guest_by_charge_Å": {"+4, not settled": [["S", -1.81, 1.53, -0.43], ["S", 1.94, -1.49, -0.14], ["S", -0.97, -1.26, -2.01], ["Ge", -0.76, -2.27, 1.04], ["Ge", 2.08, 1.22, 1.06], ["Ge", -0.68, 0.55, 2.49], ["Se", 1.16, 1.24, -2.09], ["Ge", -0.97, 0.75, -3.3], ["Ge", 2.33, -1.81, -2.56], ["S", 0.68, -2.97, 2.77], ["S", -2.9, 0.0, 2.94], ["S", -0.6, 2.83, 2.95], ["S", 3.05, -0.05, 2.79], ["S", -3.97, -1.39, -0.21], ["Ge", -4.12, 1.02, 0.09], ["S", 0.56, 4.22, -0.19]], "+3, not settled": [["S", 1.85, -1.45, 0.37], ["Ge", -2.03, -1.14, -1.02], ["S", -1.99, 1.57, 0.15], ["Ge", 0.71, 2.23, -0.99], ["S", -1.06, -1.16, 2.02], ["Ge", 0.74, -0.55, -2.42], ["Se", 0.96, 1.4, 2.09], ["Ge", 0.83, -0.7, 3.43], ["Ge", -2.27, 1.96, 2.52], ["S", -3.01, 0.1, -2.78], ["S", -0.68, 2.98, -2.74], ["S", 0.63, -2.84, -2.96], ["S", 2.95, 0.04, -2.96], ["S", -0.55, -4.14, 0.19], ["S", 3.96, 1.41, 0.2], ["Ge", 1.85, -3.82, -0.06]], "+2, not settled": [["S", -1.82, 1.52, -0.63], ["Ge", -0.63, -2.2, 0.96], ["Ge", -0.68, 0.54, 2.33], ["Ge", 2.02, 1.09, 0.96], ["S", 1.95, -1.57, -0.23], ["S", -0.99, -1.24, -2.08], ["Se", 1.13, 1.21, -2.14], ["Ge", -1.06, 0.8, -3.3], ["Ge", 2.35, -1.83, -2.58], ["S", 0.72, -3.0, 2.71], ["S", 3.09, -0.11, 2.72], ["S", -0.6, 2.85, 2.91], ["S", -2.92, -0.01, 2.9], ["S", -3.95, -1.39, -0.27], ["Ge", -4.09, 1.04, 0.01], ["S", 0.56, 4.17, -0.25]], "0, not settled": [["Ge", -1.2, 1.18, -1.6], ["S", 1.29, -1.09, 1.75], ["S", 2.17, 0.57, -1.13], ["Ge", -0.17, 2.0, 1.5], ["S", -0.09, -2.22, -1.17], ["Ge", -2.05, -0.23, 1.45], ["Ge", -2.45, -2.48, -0.95], ["Ge", 1.94, 2.94, -0.94], ["S", -2.55, 2.07, 1.87], ["Ge", 3.67, -0.5, 1.4], ["Ge", 1.24, -3.55, 1.51], ["S", -1.3, 0.99, -3.86], ["Ge", 0.74, -0.51, 4.1], ["Ge", 3.21, -2.54, -1.06], ["S", -1.69, 3.55, -1.56], ["S", 0.53, 1.83, 3.78]], "-3, not settled": [["S", -2.06, -0.65, 1.11], ["S", -1.06, 1.07, -1.92], ["S", 0.13, 2.21, 1.07], ["Ge", 2.33, -0.05, -0.91], ["Ge", 1.1, -0.83, 2.1], ["Ge", 0.26, -1.99, -1.53], ["Ge", -1.96, -2.99, 0.79], ["Ge", 2.46, 2.61, 0.76], ["S", 0.03, 0.09, 3.91], ["Ge", -3.5, 0.58, -1.65], ["S", 2.62, -2.13, -2.0], ["Ge", -1.11, 3.52, -1.62], ["S", 3.96, -0.76, 0.96], ["S", 1.63, -3.69, 1.0], ["Ge", -3.15, 2.61, 0.91], ["S", -0.4, -1.75, -3.9]], "-4, not settled": [["S", -1.11, 1.03, -1.89], ["S", 0.1, 2.2, 1.07], ["Ge", 2.32, -0.06, -0.79], ["S", -2.12, -0.59, 1.09], ["Ge", 0.22, -1.96, -1.52], ["Ge", 1.05, -0.89, 2.1], ["Ge", -1.96, -2.91, 0.72], ["Ge", 2.41, 2.58, 0.72], ["S", -0.02, 0.04, 3.9], ["S", 2.59, -2.13, -2.01], ["Ge", -3.55, 0.6, -1.66], ["Ge", -1.15, 3.52, -1.66], ["S", 3.94, -0.78, 0.97], ["Ge", -3.15, 2.59, 0.9], ["S", 1.62, -3.73, 1.01], ["Ge", -2.4, -0.35, 3.55]]}}}, "notes": {"on all the methods": ["Charges from +6 to −4 were calculated, in a supercell of 64 atoms whose images lie 11.5 Å apart. There, at one mean-value k-point, away from Γ, VASP relaxed 443 defect structures with PBEsol, and then, with r²SCAN+rVV10, the best at each charge that the defect held. A relaxation stops, often at its first step in the second functional, once it is predicted to gain under 4 meV more in the first or 8 meV in the second (16 after its first step), and that gain is counted. One that runs out of steps may have up to 50 meV left. The size correction (after Kumagai and Oba) uses a static permittivity of 17 to 21 by axis. Of the structures in PBEsol, 240 began from random places, at charges of +5, +4, +3, +2, +1, 0, −1, −2, −3 and −4, and 13 of these came to no usable end. An earlier best structure at each such charge was also relaxed further in PBEsol, towards a tolerance of 0.2 meV. Where PBEsol left other forms near the best there, the lowest few were relaxed in r²SCAN+rVV10 too. Last, eight in PBEsol began from the best structure of a nearby charge. That stage, with its finds carried to nearby charges, lowered the first supercell's own state by 0.10 eV at +4, 0.21 eV at +3, 0.38 eV at +2, 0.05 eV at +1, 0.06 eV at 0, 0.20 eV at −1 and 0.37 eV at −2. Since the first supercell's size can decide between close structures, seven more of them, at charges of +4, +3, +1, 0 and −4, were relaxed in r²SCAN+rVV10 in a larger one too. No clearly lower state came of that. After all that, two more structures were supplied, since other runs of ours suggested a lower state or a further stable charge. At −3 and −4 there were two that we had reached by relaxations, at this charge or others, from a structure that our searches by DFT had found for another guest in this crystal. Each was relaxed in r²SCAN+rVV10 in the first supercell and, if it was sound there, in the larger one, which decides. That lowered r²SCAN+rVV10's own state by 0.71 eV at −3 and 0.66 eV at −4. Each form that we had reached so was also tried in PBEsol at any nearby charge where it seemed promising, and only the best were supplied.", "But for what was supplied, only its likeliest places and some random ones were calculated, so a lower one may have been missed.", "A guest that takes a host atom's site, and leaves that atom between the others, can count as this defect too, but the search often misses such forms. The values aren't compared with those of the two as separate defects, which may cost less.", "Only the nearest neighbours are listed, so longer bonds may be left out.", "Every value leaves out spin–orbit coupling, which in r²SCAN+rVV10 hardly changes the host's gap. It is strong in the 5d shell of W, so any level or spin that involves that shell is less sure.", "The host was relaxed with its symmetry kept. On a coarser k-mesh that both codes took, VASP's gap with the supercell's PAW files differs from our DFT code's in HSE06 by +0.005 eV (+0.3%), and in DD-RSH-CAM by +0.045 eV (+2.9%). The conduction-band bottom is set by our DFT code's gap, so depths below it from VASP's cells would change by as much against VASP's own.", "DD-RSH-CAM's share of exact exchange comes from the electronic permittivity in r²SCAN, and wasn't made self-consistent. Fitted to the screening in the random-phase approximation on r²SCAN's bands, its inverse range is 1.26 Å⁻¹.", "The search can still miss a lower structure. In 91 settled defects of a random sample, twelve further random starting structures at each charge that they held lowered the least energy at some Fermi level by over 0.1 eV in 11, in r²SCAN's first supercell. The median of those falls was 0.4 eV (17% of the gap), and the largest 1.9 eV. Counting unstable charges too, 27 of 424 states fell by over 0.1 eV. This record's search had one more round than was tested there, and how often that still misses a structure wasn't measured.", "At a charge of +4, +3, +2, +1, 0, −1 and −2, the search's last stage replaced its earlier state, for a gain of under 0.5 eV. That earlier state could still be the lower in a larger supercell or a hybrid.", "To scale any error here, 0.1 eV is 6.2% of this crystal's gap in HSE06. The tests and other runs of ours that the methods' notes cite mostly used earlier builds of the programs."], "on r²SCAN+rVV10": ["Aligned by the mean electrostatic potential, HSE06's valence-band top lies 0.19 eV below r²SCAN+rVV10's, and its conduction-band bottom 0.19 eV above r²SCAN+rVV10's, whose gap is 1.24 eV with the supercell's settings. Unless it is said below, a deep level stays put while those edges move, so its depth changes by that edge's shift.", "With r²SCAN+rVV10, VASP also relaxed the states that are stable or nearly so in a larger supercell, of 144 atoms whose images lie 15.3 Å apart, and corrected them likewise. That changed their energies by +0.33 eV at +4, +0.40 eV at +3, +0.28 eV at +2, +0.38 eV at +1, +0.02 eV at 0, +0.25 eV at −1, +0.25 eV at −2, −0.22 eV at −3 and −0.25 eV at −4. In that cell they and the perfect crystal were last relaxed with four k-points in place of one, which by itself changed their energies by up to 0.16 eV. The results include those changes, while the structures and the relaxation that follows a capture are the first cell's. Any other charge takes the change of the nearest one that was repeated. Counting from the valence-band top, the first cell alone gave (+4/+3) at 0.20 eV; (+3/+2) at 0.39 eV; (+2/0) at 0.88 eV; (0/−2) at 1.07 eV; (−2/−3) at 1.48 eV; (−3/−4) at 1.57 eV. Not all of that is settled. A still larger cell might move (+3/+2), (+2/0) and the formation energy by up to as much again, either way.", "The level (+2/0) takes more than one electron at once (negative U), and there the charge +1 lies 0.30 eV higher.", "At a charge of +4, with two unpaired electrons and 80% of the atoms' spin on one W, it has 3 S at 2.41 to 2.56 Å, 3 Ge at 2.63 Å and 1 Se at 2.69 Å, and 3 Ge atoms have moved 0.8 to 1.1 Å off their sites. At a charge of +3, with one unpaired electron and 77% of the atoms' spin on one W, it has 3 S at 2.38 to 2.56 Å, 3 Ge at 2.54 to 2.59 Å and 1 Se at 2.70 Å, and 4 Ge atoms have moved 0.9 to 1.0 Å off their sites. At a charge of +2, it has 3 S at 2.45 to 2.62 Å, 3 Ge at 2.48 Å and 1 Se at 2.70 Å, and 3 Ge atoms have moved 0.8 to 1.0 Å off their sites. At a charge of 0, it has 3 Ge at 2.32 to 2.52 Å and 3 S at 2.43 to 2.51 Å, and one Ge atom has moved 1.4 Å away from it. At a charge of −3, with one unpaired electron and 73% of the atoms' spin on one W, it has 3 S at 2.43 to 2.46 Å and 3 Ge at 2.51 Å, and one Ge atom has moved 1.5 Å away from it.", "At a charge of −2 it or the atoms near it can rearrange, but the best such structure that was found misses being stable by 0.12 eV where it comes nearest: it has 3 Ge at 2.47 Å, 3 S at 2.47 to 2.68 Å and 1 Se at 2.76 Å, and 2 Ge atoms have moved 1.1 to 1.2 Å off their sites.", "These energies put the crystal 27 meV per atom above its competing phases of other formulas, which is within the functional's error, so it is taken as level with them, which narrows the chemical potentials' range or fixes them. From its element at 0 K, whatever else that would form, it costs 1.54 eV less.", "The following capture's numbers are only for information, and aren't settled, since the energy of one of its two charges isn't. At a charge of −3 the defect can capture a hole from the valence-band top, which frees 1.01 eV. The atoms then rearrange, by 37.3 amu^½ Å in mass-weighted distance, and give 0.49 eV to phonons, so the emission peaks at 0.52 eV. Of that relaxation, 0.03 eV is the correction for the cell's size, mostly for the ions' polarisation beyond it. The motion and its forces are only those within the cell. An atom moves by 1.5 Å or more, even to the nearest copy of the final structure. Any error in HSE06's gap passes into these energies. So this capture's relaxation may include a step from one well to another, which one pair of parabolas doesn't describe, and no phonon energy, Huang–Rhys factor, barrier or width is given. This capture is at the level (−2/−3), 1.01 eV above the valence-band top and 0.61 eV below the conduction-band bottom. That isn't among the levels above, since the state at a charge of −2 misses being stable by 0.12 eV where it comes nearest. In that state, it has 3 Ge at 2.47 Å, 3 S at 2.47 to 2.68 Å and 1 Se at 2.76 Å, and 2 Ge atoms have moved 1.1 to 1.2 Å off their sites.", "Where W has a partly filled d or f shell, its levels are less sure, since r²SCAN misplaces such a shell. That near the valence-band top, and at so high a charge, (+4/+3) and (+3/+2) may not lie in the gap at all, given the error of the correction for the cell's size. That near the conduction-band bottom, and at so high a charge, (−3/−4) may not lie in the gap at all, given the error of the correction for the cell's size. No sure result came of the search for a distortion that traps an electron at a charge of +2, so a lower state at a charge of +1 may have been missed.", "The closed shell at a charge of −2 came out unstable beside a stable open one, from whose structure it may not have been started. So a lower form or spin of it may have been missed, and its energy and levels aren't settled. That charge may be the lowest in mid-gap, so the energy there isn't settled.", "These numbers aren't settled, and are only for information. The charges that came out stable are +4, +3, +2, 0, −3 and −4. With the Fermi level at the valence-band top, the formation energy came out at 7.05 eV at a charge of −2. Counted from the valence-band top, the runs put the level (0/−3) at 1.13 eV. In mid-gap the formation energy came out at 4.68 eV.", "With the Fermi level at the valence-band top, the formation energy is 3.76 eV at a charge of +6. By these runs that charge is never stable, and in a larger cell the defect may not keep it.", "The size correction reaches 2.2 eV in the first supercell, so the energy at a charge of +5 is less sure. The level (−3/−4) lies inside r²SCAN's own conduction band, and would leave the gap if it moved with that edge to HSE06's. The charge +3 is stable by only 0.01 eV, which is within this method's error, so it may not be stable at all. Its structure at a charge of −4 isn't described here, and may differ by bonds that are broken or made.", "The chemical potentials rest on energies at 0 K in r²SCAN+rVV10, by our DFT code, of the elements, the host and any competing phases, each relaxed within its symmetry and searched for lower magnetic states in small cells. Those phases were picked from lists of known and predicted crystals by earlier calculations and learned potentials' estimates, so one may have been missed. Unmeasured cells that seem to be only the host with a little of the guest weren't counted."], "on HSE06": ["Our DFT code then relaxed the perfect cell and 16 of the defect's structures in HSE06, on the same lattice but without dispersion forces. The perfect cell's atoms moved by up to 0.02 Å, which gained 0.02 eV, and the defect's structures were given the same moves beforehand. The valence-band top and the gap of 1.64 eV are HSE06's by our DFT code for the crystal's own cell, whose atoms were relaxed likewise, but on a k-mesh and with its symmetry kept. That widened the gap by 0.02 eV.", "The study in r²SCAN has these doubts. The closed shell at a charge of −2 came out unstable beside a stable open one, from whose structure it may not have been started. So a lower form or spin of it may have been missed, and its energy and levels aren't settled. That charge may be the lowest in mid-gap, so the energy there isn't settled. The hybrid started only from what was supplied, and from that study's structures, so a level beside a charge of −2 isn't settled here either.", "At each structure's end our DFT code searched for a lower electronic state, with the net spin free. The atoms were held in that search, so it can miss a state that is lower only once they have moved. For the states that count it found none more than 0.03 eV lower.", "Last, this hybrid relaxed the defect straight from each supplied structure. At −3 and −4 that gave the state that counts, whose gain on relaxing is from there.", "With r²SCAN+rVV10, VASP also relaxed the states that are stable or nearly so in a larger supercell, of 144 atoms whose images lie 15.3 Å apart, and corrected them likewise. That changed their energies by +0.33 eV at +4, +0.40 eV at +3, +0.28 eV at +2, +0.38 eV at +1, +0.02 eV at 0, +0.25 eV at −1, +0.25 eV at −2, −0.22 eV at −3 and −0.25 eV at −4. In that cell they and the perfect crystal were last relaxed with four k-points in place of one, which by itself changed their energies by up to 0.16 eV. HSE06 wasn't run in that cell, and its energies at those charges are given the same changes. A still larger cell might move a level by up to as much again, either way. Any other charge takes the change of the nearest one that was repeated.", "As the Fermi level rises through the gap, the defect's charge seems to go from +4 to +2, then 0, then −3. (+4/+2) lies 0.35 eV above the valence-band top and 1.29 eV below the conduction-band bottom. It takes more than one electron at once, but there the charge +3 lies 0.01 eV higher, so near that a negative U isn't shown. (+2/0) lies 0.81 eV above the valence-band top and 0.82 eV below the conduction-band bottom. It takes more than one electron at once (negative U), and there the charge +1 lies 0.25 eV higher. (0/−3) isn't settled, and came out 1.20 eV above the valence-band top and 0.44 eV below the conduction-band bottom. It takes more than one electron at once (negative U), and there the charge −1 lies 0.10 eV higher and −2 lies 0.09 eV higher.", "Counting from the valence-band top, the study from r²SCAN+rVV10's energies, in HSE06's gap of 1.62 eV on r²SCAN's structure, has (+4/+3) at 0.27 eV; (+3/+2) at 0.28 eV; (+2/0) at 0.74 eV; (0/−3) at 1.13 eV; (−3/−4) at 1.54 eV. Not all of that study's levels are settled.", "At a charge of +4, with two unpaired electrons and 67% of the atoms' spin on one W, it has 3 S at 2.42 to 2.54 Å, 3 Ge at 2.64 Å and 1 Se at 2.66 Å, and 2 Ge atoms have moved 1.1 Å away from it. At a charge of +2, it has 3 S at 2.46 to 2.59 Å, 3 Ge at 2.49 Å and 1 Se at 2.69 Å, and 3 Ge atoms have moved 0.8 to 1.0 Å off their sites. At a charge of 0, it has 3 Ge at 2.31 to 2.52 Å and 3 S at 2.41 to 2.52 Å, and one Ge atom has moved 1.4 Å away from it. At a charge of −3, with one unpaired electron and 66% of the atoms' spin on one W, it has 3 S at 2.44 Å and 3 Ge at 2.50 to 2.53 Å, and one Ge atom has moved 1.5 Å away from it.", "At a charge of −2 it can rearrange, but the best such structure that was found misses being stable by 0.09 eV where it comes nearest: it has 3 Ge at 2.47 Å, 3 S at 2.48 to 2.64 Å and 1 Se at 2.73 Å, and 2 Ge atoms have moved 1.1 to 1.2 Å off their sites.", "The defect's own relaxation in HSE06 gained 0.04 eV at +6, 0.03 eV at +5, 0.03 eV at +4, 0.03 eV at +3, 0.02 eV at +2, 0.02 eV at +1, 0.02 eV at 0, 0.09 eV at −1, 0.04 eV at −2, 0.03 eV at −3 and 0.02 eV at −4.", "The following capture's numbers are only for information, and aren't settled, since one of its two states isn't counted as stable. At a charge of +1 the defect can capture a hole from the valence-band top, which frees 1.06 eV. The atoms then rearrange, by 63.7 amu^½ Å in mass-weighted distance, and give 1.06 eV to phonons, so the emission peaks at 0.00 eV. Of that relaxation, 0.28 eV is the correction for the cell's size, mostly for the ions' polarisation beyond it. The motion and its forces are only those within the cell. An atom moves by 1.5 Å or more, even to the nearest copy of the final structure. By the forces that set off that motion, the phonons' mean energy is 10 meV, and so the Huang–Rhys factor is 103. That makes the band 0.25 eV wide at half its height in the cold, and 0.56 eV at 300 K. The two states' parabolas cross 0.00 eV up, which is the classical barrier to capture without light. Any error in HSE06's gap passes into these energies. This capture is at the level (+2/+1), 1.06 eV above the valence-band top and 0.57 eV below the conduction-band bottom. That isn't among the levels above, since the state at a charge of +1 misses being stable by 0.25 eV where it comes nearest. In that state, with one unpaired electron and 72% of the atoms' spin on one W, it has 3 Ge at 2.46 to 2.52 Å, 2 S at 2.46 to 2.51 Å and 1 Se at 2.62 Å, and one S atom has moved 1.0 Å off its site.", "Where W has a partly filled d or f shell, its levels are less sure, since its starting structures and spins come mostly from semilocal functionals, and a hybrid too can misplace such a shell. No sure result came of the search for a distortion that traps an electron at a charge of +2, so a lower state at a charge of +1 may have been missed."], "on DD-RSH-CAM": ["Our DFT code then relaxed the perfect cell and 16 of the defect's structures in DD-RSH-CAM, on the same lattice but without dispersion forces. The perfect cell's atoms moved by up to 0.01 Å, which gained 0.01 eV, and the defect's structures were given the same moves beforehand. The valence-band top and the gap of 1.57 eV are DD-RSH-CAM's by our DFT code for the crystal's own cell, whose atoms were relaxed likewise, but on a k-mesh and with its symmetry kept. That widened the gap by 0.01 eV. DD-RSH-CAM's share of exact exchange falls from 100% at short range to 9% at long range, which is the inverse of the crystal's electronic permittivity, and is half way between at 0.4 Å.", "The study in r²SCAN has these doubts. The closed shell at a charge of −2 came out unstable beside a stable open one, from whose structure it may not have been started. So a lower form or spin of it may have been missed, and its energy and levels aren't settled. That charge may be the lowest in mid-gap, so the energy there isn't settled. The hybrid started only from what was supplied, and from that study's structures, so a level beside a charge of −2 isn't settled here either.", "At each structure's end our DFT code searched for a lower electronic state, with the net spin free. The atoms were held in that search, so it can miss a state that is lower only once they have moved. For the states that count it found none more than 0.03 eV lower.", "Last, this hybrid relaxed the defect straight from each supplied structure. At −3 and −4 that gave the state that counts, whose gain on relaxing is from there.", "With r²SCAN+rVV10, VASP also relaxed the states that are stable or nearly so in a larger supercell, of 144 atoms whose images lie 15.3 Å apart, and corrected them likewise. That changed their energies by +0.33 eV at +4, +0.40 eV at +3, +0.28 eV at +2, +0.38 eV at +1, +0.02 eV at 0, +0.25 eV at −1, +0.25 eV at −2, −0.22 eV at −3 and −0.25 eV at −4. In that cell they and the perfect crystal were last relaxed with four k-points in place of one, which by itself changed their energies by up to 0.16 eV. DD-RSH-CAM wasn't run in that cell, and its energies at those charges are given the same changes. A still larger cell might move a level by up to as much again, either way. Any other charge takes the change of the nearest one that was repeated.", "As the Fermi level rises through the gap, the defect's charge seems to go from +4 to +2, then 0, then −3. (+4/+2) lies 0.34 eV above the valence-band top and 1.23 eV below the conduction-band bottom. It takes more than one electron at once, but there the charge +3 lies 0.01 eV higher, so near that a negative U isn't shown. (+2/0) lies 0.82 eV above the valence-band top and 0.75 eV below the conduction-band bottom. It takes more than one electron at once (negative U), and there the charge +1 lies 0.26 eV higher. (0/−3) isn't settled, and came out 1.19 eV above the valence-band top and 0.38 eV below the conduction-band bottom. It takes more than one electron at once (negative U), and there the charge −1 lies 0.17 eV higher and −2 lies 0.10 eV higher.", "Counting from the valence-band top, the study from r²SCAN+rVV10's energies, in HSE06's gap of 1.6 eV, has (+4/+3) at 0.27 eV; (+3/+2) at 0.28 eV; (+2/0) at 0.74 eV; (0/−3) at 1.13 eV; (−3/−4) at 1.54 eV. That puts (+4/+3) 1.34 eV, (+3/+2) 1.34 eV, (+2/0) 0.87 eV, (0/−3) 0.49 eV and (−3/−4) 0.08 eV below HSE06's conduction-band bottom. Not all of that study's levels are settled.", "At a charge of +4, with two unpaired electrons and 68% of the atoms' spin on one W, it has 3 S at 2.42 to 2.54 Å, 3 Ge at 2.65 Å and 1 Se at 2.66 Å, and 2 Ge atoms have moved 1.0 to 1.1 Å away from it. At a charge of +2, it has 3 S at 2.45 to 2.59 Å, 3 Ge at 2.50 Å and 1 Se at 2.69 Å, and 3 Ge atoms have moved 0.8 to 1.0 Å off their sites. At a charge of 0, it has 3 Ge at 2.33 to 2.53 Å and 3 S at 2.40 to 2.51 Å, and one Ge atom has moved 1.4 Å away from it. At a charge of −3, with one unpaired electron and 65% of the atoms' spin on one W, it has 3 S at 2.44 Å and 3 Ge at 2.52 to 2.55 Å, and one Ge atom has moved 1.6 Å away from it.", "At a charge of −2 it can rearrange, but the best such structure that was found misses being stable by 0.10 eV where it comes nearest: it has 3 Ge at 2.48 Å, 3 S at 2.47 to 2.64 Å and 1 Se at 2.73 Å, and 2 Ge atoms have moved 1.1 to 1.2 Å off their sites.", "The defect's own relaxation in DD-RSH-CAM gained 0.03 eV at +6, 0.02 eV at +5, 0.02 eV at +4, 0.03 eV at +3, 0.02 eV at +2, 0.02 eV at +1, 0.02 eV at 0, 0.04 eV at −1, 0.03 eV at −2, 0.03 eV at −3 and 0.02 eV at −4.", "The following capture's numbers are only for information, and aren't settled, since one of its two states isn't counted as stable. At a charge of +1 the defect can capture an electron from the conduction-band bottom, which frees 1.01 eV. The atoms then rearrange, by 75.9 amu^½ Å in mass-weighted distance, and give 0.23 eV to phonons, so the emission peaks at 0.78 eV. Of that relaxation, 0.06 eV is the correction for the cell's size, mostly for the ions' polarisation beyond it. The motion and its forces are only those within the cell. An atom moves by 1.5 Å or more, even to the nearest copy of the final structure. By the forces that set off that motion, the phonons' mean energy is 23 meV, and so the Huang–Rhys factor is 10. That makes the band 0.17 eV wide at half its height in the cold, and 0.27 eV at 300 K. The two states' parabolas cross 0.65 eV up, which is the classical barrier to capture without light. Any error in DD-RSH-CAM's gap passes into these energies. This capture is at the level (+1/0), 0.56 eV above the valence-band top and 1.01 eV below the conduction-band bottom. That isn't among the levels above, since the state at a charge of +1 misses being stable by 0.26 eV where it comes nearest. In that state, with one unpaired electron and 72% of the atoms' spin on one W, it has 2 S at 2.46 to 2.51 Å, 3 Ge at 2.48 to 2.54 Å and 1 Se at 2.61 Å, and one S atom has moved 1.0 Å off its site.", "Where W has a partly filled d or f shell, its levels are less sure, since its starting structures and spins come mostly from semilocal functionals, and a hybrid too can misplace such a shell. No sure result came of the search for a distortion that traps an electron at a charge of +2, so a lower state at a charge of +1 may have been missed."]}, "run_times": ["HSE06 single point, with a search for lower states, in our DFT code, 2 runs (64 to 65 atoms): 205 to 227 s each on 8 vCPUs (AMD EPYC).", "HSE06 relaxation, with a search for lower states, in our DFT code, 16 runs (64 to 65 atoms): 257 to 1,292 s each on 8 vCPUs (AMD EPYC, Intel Xeon).", "HSE06 band edges of the host in our DFT code, 2 runs (16 atoms): 45 to 98 s each on 16 vCPUs (Intel Xeon).", "HSE06 relaxation of the host's own cell in our DFT code (16 atoms): 64 s on 8 vCPUs (Intel Xeon).", "DD-RSH-CAM single point, with a search for lower states, in our DFT code, 2 runs (64 to 65 atoms): 198 to 594 s each on 8 vCPUs (AMD EPYC, Intel Xeon).", "DD-RSH-CAM relaxation, with a search for lower states, in our DFT code, 16 runs (64 to 65 atoms): 321 to 1,638 s each on 8 vCPUs (AMD EPYC, Intel Xeon).", "DD-RSH-CAM band edges of the host in our DFT code, 2 runs (16 atoms): 66 to 135 s each on 16 vCPUs (Intel Xeon).", "DD-RSH-CAM relaxation of the host's own cell in our DFT code (16 atoms): 215 s on 8 vCPUs (Intel Xeon).", "HSE06 relaxation, with a search for lower states, in our DFT code, 2 runs (65 atoms): 18 to 23 s each on one H100.", "DD-RSH-CAM relaxation, with a search for lower states, in our DFT code, 2 runs (65 atoms): 28 to 32 s each on one H100.", "HSE06 single point of a reference in our DFT code (1 atoms): 14 s on 8 vCPUs (AMD EPYC).", "r²SCAN+rVV10 single point, with a search for lower states, in our DFT code, 7 runs (64 to 65 atoms): 66 to 163 s each on 8 vCPUs (AMD EPYC, AMD EPYC 9755, Intel Xeon).", "r²SCAN+rVV10 single point of a reference in our DFT code (1 atoms): 3 s on 8 vCPUs (AMD EPYC).", "G₀W₀ of the host in our DFT code (16 atoms): 107 s on 16 vCPUs (Intel Xeon).", "G₀W₀ of a doped supercell in our DFT code, 3 runs (65 atoms): 69 to 82 s each on 16 vCPUs (AMD EPYC)."]}